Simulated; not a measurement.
{"formula": "Sc4Bi2O", "space_group": "I4/mmm", "property": "surface energy and work function", "of": {"face": "(0 0 1)", "termination": "Sc, with Bi at 0.72 Å beneath it as cut"}, "method": {"name": "r²SCAN on a slab", "program": "dft", "known_error": "In our r²SCAN tests, work functions were 0.2 eV too low on average and up to 0.7 (37 faces of 16 crystals), and five elements' mean surface energies within 21% of measurement; compounds' are untested."}, "notes": ["The surface stress is rough: in our test on one face of a metal, it went from 0.8 to 1.9 N/m with the mesh and the thickness.", "The cut breaks 22.5 Sc–Sc (3.75 Å) and 11.2 Sc–Bi (3.00 Å) bonds per nm², for the two new faces together.", "The slab is bare and stoichiometric. A learned potential (PET-OMat) chose its cut and starting positions, from which r²SCAN relaxed it. A reconstruction may have been missed, and no other thickness was tried.", "The values leave out spin–orbit coupling."], "structure": {"cell": {"a": 4.22, "c": 16.584}, "sites": [["Sc", "4c", 0, 0.5, 0], ["Sc", "4e", 0, 0, 0.1813], ["Bi", "4e", 0, 0, 0.3619], ["O", "2a", 0, 0, 0]], "relaxed_in": "r²SCAN", "starting_structure": "a calculated one from the Alexandria database", "slab": {"atoms": 14, "thickness_A": 16.6, "surface_cell": {"a": 4.22, "b": 4.22, "gamma": 90.0}}}, "values": {"surface_energy_J_per_m2": 0.52, "work_function_eV": 2.89, "tensile_surface_stress_averaged_over_directions_N_per_m": 0.5, "outer_atoms_move_out_from_slab_middle_A": {"Sc": -0.38}}, "ground_state": {"method": "r²SCAN", "program": "dft", "energy_above_hull_meV_per_atom": 104, "magnetic_order": "none"}, "notes_on_the_results": {"notes": ["Relaxing forms new Sc–O bonds of 1.99 Å."]}, "run_times": {"this_property": ["The learned potential PET-OMat, first guess at the structure, which DFT may not use (7 atoms): 9 s on 4 vCPUs (AMD EPYC).", "The learned potential PET-OMat, screening and relaxations of candidate slabs, 3 runs (at most 112 atoms): from 64 s (1 face) to 6.5 min (13 faces) on 16 vCPUs (AMD EPYC), summing to 9.1 min.", "r²SCAN relaxation in a fixed cell (14 atoms, 81 k-points, cell with vacuum, 9 steps): 32 s on 4 vCPUs (Intel Xeon 6975P-C).", "r²SCAN relaxation in a fixed cell, 4 runs (cell with vacuum): from 2.1 min (56 atoms, 27 k-points, 7 steps) to 4.5 min (56 atoms, 18 k-points, 8 steps) on 16 vCPUs, summing to 15 min.", "r²SCAN single point, 4 runs: from 21 s (14 atoms, 169 k-points, cell with vacuum) to 3.2 min (7 atoms, 1,456 k-points) on 4 vCPUs, summing to 8.2 min.", "r²SCAN single point, 6 runs: from 69 s (14 atoms, 840 k-points) to 5.8 min (56 atoms, 42 k-points, cell with vacuum) on 16 vCPUs, summing to 16 min.", "Together these used 11 vCPU-hours.", "These runs were for 5 cuts of its faces together."]}}